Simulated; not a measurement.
{"formula": "NbRh5Zn4", "space_group": "P4/mmm", "property": "relaxed structure and formation energy", "method": {"name": "r²SCAN", "program": "dft", "known_error": "On alloys and other crystals with few anions or none in our tests, it missed measured formation enthalpies by 0.05 eV per atom and volumes by 1.5% on average. Its competing phases and elements may have used any of our builds. Put on one zero, their energies agreed within 0.13 meV per atom in nine of ten, but about one magnetic run in fifty ended in another state."}, "notes": ["A learned potential took the relaxation's first steps, and DFT finished it. No distortion of lower symmetry was looked for, except any that an order of spins or orbitals brings, so the crystal may be unstable against one.", "The hull is built from a list of measured and predicted phases of these elements, in the same method. Most of those were relaxed by a learned potential and then loosely by DFT, which in a few left the potential's cell as it was.", "In our tests the cohesive energies of 22 transition metals missed by 0.4 eV per atom on average, and a compound carries its elements' errors in proportion.", "The states at the Fermi level are averaged over about 0.1 eV.", "A label such as Rh1 counts that element's sites, in the structure's order.", "The formation energy is relative to bcc Nb, fcc Rh and hcp Zn.", "Our list of phases has no other structure of this formula, so none was compared."], "values": {"formation_energy_eV_per_atom": -0.473, "energy_above_hull_meV_per_atom": 94, "cohesive_energy_eV_per_atom": 4.43, "band_gap_eV": 0.0, "states_at_fermi_level_per_eV_per_atom": 0.55, "unenhanced_sommerfeld_coefficient_mJ_per_K2_per_mol_of_atoms": 1.3, "density_g_per_cm3": 10.38, "volume_Å3_per_atom": 13.91, "magnetic_order": "none", "dimensions_of_bonding": 3, "is_polar": false, "nearest_neighbours_Å": {"Rh–Zn": 2.57, "Nb–Rh": 2.66}, "neighbours": {"Nb": "8 Rh at 2.66 Å, 4 Nb at 3.07 Å and 2 Zn at 3.10 Å", "Rh1": "8 Zn at 2.60 Å and 6 Rh (2 at 2.90 and 4 at 3.07 Å)", "Rh2": "4 Nb at 2.66 Å, 4 Zn at 2.67 Å and 6 Rh (1 at 2.92, 4 at 3.07 and 1 at 3.09 Å)", "Rh3": "8 Zn (4 at 2.57 and 4 at 2.62 Å) and 6 Rh (1 at 2.90, 1 at 2.92 and 4 at 3.07 Å)", "Zn1": "8 Rh (4 at 2.57 and 4 at 2.67 Å), 5 Zn (1 at 2.84 and 4 at 3.07 Å) and 1 Nb at 3.10 Å", "Zn2": "8 Rh (4 at 2.60 and 4 at 2.62 Å) and 6 Zn (1 at 2.84, 1 at 2.87 and 4 at 3.07 Å)"}, "lowest_mixture_of_other_formulas": [{"formula": "NbRh6Zn5", "space_group": "Cmmm", "share_of_atoms": 0.6, "formation_energy_eV_per_atom": -0.549, "structure_is_from": "Alexandria"}, {"formula": "NbRh4Zn3", "space_group": "P4/mmm", "share_of_atoms": 0.4, "formation_energy_eV_per_atom": -0.595, "structure_is_from": "Alexandria"}], "energy_above_that_mixture_meV_per_atom": 94}, "structure": {"cell": {"a": 3.071, "c": 14.743}, "sites": [["Nb", "1a", 0, 0, 0], ["Rh", "1d", 0.5, 0.5, 0.5], ["Rh", "2h", 0.5, 0.5, 0.1047], ["Rh", "2h", 0.5, 0.5, 0.303], ["Zn", "2g", 0, 0, 0.2103], ["Zn", "2g", 0, 0, 0.4027]], "relaxed_in": "r²SCAN", "before_relaxation": {"source": "a calculated one from the Alexandria database", "space_group": "P4/mmm", "cell": {"a": 3.1, "c": 14.955}, "sites": [["Nb", "1a", 0, 0, 0], ["Rh", "1d", 0.5, 0.5, 0.5], ["Rh", "2h", 0.5, 0.5, 0.1054], ["Rh", "2h", 0.5, 0.5, 0.3028], ["Zn", "2g", 0, 0, 0.21], ["Zn", "2g", 0, 0, 0.4026]]}}, "notes_on_the_results": {"notes": ["No lower state came from starting with parallel or opposed spins."]}, "run_times": {"relaxation_and_ground_state": ["The learned potential PET-MAD, first guess at the structure, which DFT may not use (10 atoms): 10 s on 4 vCPUs (AMD EPYC).", "r²SCAN single point, 9 runs: from 9 s (10 atoms, 64 k-points, spin-polarised) to 35 s (20 atoms, 128 k-points, spin-polarised, light settings) on 4 vCPUs (AMD EPYC), summing to 2.9 min.", "r²SCAN single point (20 atoms, 128 k-points, spin-polarised, light settings): 15 s on 16 vCPUs (AMD EPYC).", "r²SCAN relaxation (10 atoms, 288 k-points, 5 steps): 12 s on 4 vCPUs (AMD EPYC).", "r²SCAN single point with band energies (10 atoms, 324 k-points, bands at 169 k-points): 9 s on 16 vCPUs (AMD EPYC).", "Together these used 19 vCPU-minutes."]}}